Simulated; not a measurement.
{"formula": "HfOsAs", "space_group": "P-62m", "property": "orbital make-up of the electronic states", "method": {"name": "r²SCAN, with Löwdin's projections of the states", "program": "our DFT code", "known_error": "In our tests on 61 crystals, our DFT code and VASP agreed within 0.05 eV on a centre and 1 point on a share nine times in ten, but another choice of orbitals often changes a share by 10 to 60% of itself, and typically moves a centre by 0.1 eV, or by 0.3 for an early metal's d and 0.7 for a metal's p."}, "notes": ["Our DFT code projects the states on free atoms' orbitals, made orthogonal by Löwdin's method, and our own script averages over energy, so counts and shares are approximate.", "A shell's centre is the mean energy of the middle 80% of its filled states, over all its element's atoms, and its marks are the means around their 10% and 90% points. Its count includes its share of the bonds, so a formally empty shell has one too.", "Energies are from the Fermi level, and states are counted down to −12 eV, or −17 for Hf 5d, As 4s and As 4p. A shell may have gaps between its marks, so its centre is a mean and needn't be a level. Weight in a distant band can pull a mark far out, and the centre too.", "Densities of states are of both spins, and are converged to about 5%, except beside narrow peaks and in dips. Those at the Fermi level are averaged over about 0.1 eV, so beside a steep edge they take in its tail.", "The rest of the states lies in shells that aren't named, such as most elements' outer s, or in no orbital, as between the atoms. Most metals' empty p shells aren't projected on, so their neighbours' counts and shares take in part of that weight.", "These states are calculated without spin–orbit coupling, which would split Hf 5d and Os 5d."], "structure": {"cell": {"a": 6.534, "c": 3.956}, "sites": [["Hf", "3f", 0.4207, 0, 0], ["Os", "3g", 0.7534, 0, 0.5], ["As", "1a", 0, 0, 0], ["As", "2d", "1/3", "2/3", 0.5]], "relaxed_in": "r²SCAN", "starting_structure": "a calculated one from the Materials Project"}, "values": {"filled_shells": {"Hf 5d": {"electrons_per_atom": 3.2, "centre_eV": -3.39, "lower_mark_eV": -8.7, "upper_mark_eV": -0.7}, "Os 5d": {"electrons_per_atom": 7.1, "centre_eV": -3.05, "lower_mark_eV": -6.1, "upper_mark_eV": -1.0}, "As 4s": {"electrons_per_atom": 1.4, "centre_eV": -13.26, "lower_mark_eV": -14.0, "upper_mark_eV": -8.7}, "As 4p": {"electrons_per_atom": 3.5, "centre_eV": -5.62, "lower_mark_eV": -7.6, "upper_mark_eV": -2.5}}, "states_at_the_fermi_level_per_eV_per_atom": 0.62, "mean_states_per_eV_per_atom_in_ranges_from_the_fermi_level": {"−1.5 to 0 eV": 0.49, "−0.3 to 0 eV": 0.53, "0 to 0.3 eV": 0.44, "0 to 1.5 eV": 0.52}, "shares_at_the_fermi_level_percent": {"Hf 5d": 41, "Os 5d": 40, "As 4p": 9, "As 4s": 2, "the rest": 7}, "states_at_the_fermi_level_per_eV_per_atom_of_its_element": {"Hf 5d": 0.76, "Os 5d": 0.75, "As 4s": 0.046, "As 4p": 0.17}}, "ground_state": {"method": "r²SCAN", "program": "our DFT code", "energy_above_hull_meV_per_atom": 147, "magnetic_order": "none"}, "notes_on_the_results": {"notes": ["Within 1.5 eV of the Fermi level the density of states, per eV and atom and averaged over about 0.1 eV, is highest (1.13) at +1.10 eV. It stays above half of that from +0.88 to +1.38 eV. Within 1.5 eV of the Fermi level it is lowest (0.16) at +0.45 eV."]}, "run_times": {"this_property": ["Our DFT code, r²SCAN single point with density of states (9 atoms, 441 k-points, 2,448-point k-mesh for the density of states): 33 s on 16 vCPUs (AMD EPYC)."]}}